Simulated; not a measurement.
{"formula": "WTeSe3Br", "space_group": "P-1", "property": "orbital make-up of the electronic states", "method": {"name": "r²SCAN+rVV10, with Löwdin's projections of the states", "program": "our DFT code", "known_error": "In our tests on 61 crystals, our DFT code and VASP agreed within 0.05 eV on a centre and 1 point on a share nine times in ten, but another choice of orbitals often changes a share by 10 to 60% of itself, and typically moves a centre by 0.1 eV, or by 0.3 for an early metal's d and 0.7 for a metal's p."}, "notes": ["Our DFT code projects the states on free atoms' orbitals, made orthogonal by Löwdin's method, and our own script averages over energy, so counts and shares are approximate.", "A shell's centre is the mean energy of the middle 80% of its filled states, over all its element's atoms, and its marks are the means around their 10% and 90% points. Its count includes its share of the bonds, so a formally empty shell has one too.", "Energies are from the valence-band top, and states are counted down to −17 eV. A shell may have gaps between its marks, so its centre is a mean and needn't be a level. Weight in a distant band can pull a mark far out, and the centre too.", "The shares of the highest filled and the lowest empty state are means over any states that are degenerate with them. Those within 0.3 eV can differ, since a flatter band nearby can outweigh that state.", "The rest of the states lies in shells that aren't named, such as most elements' outer s, or in no orbital, as between the atoms. Most metals' empty p shells aren't projected on, so their neighbours' counts and shares take in part of that weight.", "These states are calculated without spin–orbit coupling, which would split Br 4p, Se 4p, Te 5p and W 5d.", "The remaining notes are on the crystal's structure and ground state.", "The gap in r²SCAN+rVV10 is typically 20 to 30% too narrow, by our tests."], "values": {"filled_shells": {"W 5d": {"electrons_per_atom": 5.0, "centre_eV": null, "lower_mark_eV": null, "upper_mark_eV": -0.4}, "Te 5s": {"electrons_per_atom": 1.9, "centre_eV": -10.7, "lower_mark_eV": -13.7, "upper_mark_eV": -5.1}, "Te 5p": {"electrons_per_atom": 3.7, "centre_eV": -2.9, "lower_mark_eV": null, "upper_mark_eV": -0.7}, "Se 4p": {"electrons_per_atom": 4.1, "centre_eV": -3.12, "lower_mark_eV": null, "upper_mark_eV": -0.7}, "Br 4p": {"electrons_per_atom": 5.4, "centre_eV": -1.89, "lower_mark_eV": -4.2, "upper_mark_eV": -0.8}}, "shares_within_0.3_eV_of_the_valence_band_top_percent": {"Se 4p": 48, "W 5d": 38, "Br 4p": 6, "Te 5p": 5, "the rest": 2}, "shares_within_0.3_eV_of_the_conduction_band_bottom_percent": {"Se 4p": 53, "W 5d": 29, "Te 5p": 11, "Br 4p": 2, "the rest": 4}, "shares_of_the_highest_filled_state_percent": {"Se 4p": 67, "W 5d": 22, "Br 4p": 5, "Te 5p": 5, "the rest": 1}, "shares_of_the_lowest_empty_state_percent": {"Se 4p": 52, "W 5d": 27, "Te 5p": 14, "Br 4p": 2, "the rest": 4}}, "structure": {"cell": {"a": 6.434, "b": 7.44, "c": 7.849, "alpha": 112.16, "beta": 104.05, "gamma": 100.15}, "sites": [["W", "2i", 0.2227, 0, 0.4993], ["Te", "2i", 0.1299, 0.3477, 0.6982], ["Se", "2i", 0.0322, 0.867, 0.6966], ["Se", "2i", 0.3955, 0.9023, 0.2109], ["Se", "2i", 0.4668, 0.7634, 0.5532], ["Br", "2i", 0.2552, 0.3947, 0.0787]], "relaxed_in": "r²SCAN+rVV10", "starting_structure": "a calculated one from the Open Quantum Materials Database"}, "ground_state": {"method": "r²SCAN+rVV10", "program": "our DFT code", "energy_above_hull_meV_per_atom": 44, "magnetic_order": "none"}, "notes_on_the_results": {"notes": ["Part of W 5d lies far down, among the s bands, which pull its lower mark down to −7.9 eV, and can pull its centre too, which comes out at −2.63 eV, so neither is given as a value.", "Part of Te 5p lies far down, among the s bands, which pull its lower mark down to −6.2 eV, so that isn't given as a value.", "Part of Se 4p lies far down, among the s bands, which pull its lower mark down to −6.1 eV, so that isn't given as a value."]}, "run_times": {"this_property": ["Our DFT code, r²SCAN+rVV10 single point with density of states (12 atoms, 80 k-points, 720-point k-mesh for the density of states): 91 s on 16 vCPUs (Intel Xeon)."]}}